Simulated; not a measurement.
{"formula": "KCmCl4", "space_group": "P-1", "property": "band gap", "method": {"name": "HSE06, without phonons or spin–orbit coupling, but for the values that name the coupling", "program": "dft", "known_error": "We have no test on such magnets, and in our tests on four magnetic dioxides of actinides HSE06 missed the measured gap by 0.3 eV on average."}, "notes": ["That is with the moments along c, and is only an estimate, since a magnet's band edges may be other states in the two methods.", "Coordinates of k are in the reciprocal axes of the conventional cell.", "The remaining notes are on the crystal's structure and ground state.", "Nearly all the compounds of Cm from which the hull is built are copies of like elements' compounds, so a missing competing phase is likelier than usual.", "r²SCAN+rVV10 can choose the wrong magnetic order, or give one to a crystal that really has none."], "structure": {"cell": {"a": 6.536, "b": 6.811, "c": 7.601, "alpha": 89.51, "beta": 91, "gamma": 80.83}, "sites": [["K", "2i", 0.2221, 0.2095, 0.0416], ["Cm", "2i", 0.2052, 0.7054, 0.4431], ["Cl", "2i", 0.0758, 0.4968, 0.7277], ["Cl", "2i", 0.0984, 0.9919, 0.6998], ["Cl", "2i", 0.3555, 0.7531, 0.1249], ["Cl", "2i", 0.4144, 0.2995, 0.4047]], "relaxed_in": "r²SCAN+rVV10", "starting_structure": "a guess, made by putting other elements into another crystal's structure, with its cell estimated from like compounds, by learned potentials and a fit to DFT's volumes"}, "values": {"band_gap_eV": 5.94, "gap_type": "indirect", "valence_top_at": "Γ", "conduction_bottom_at": "zone-boundary point k = (0.5, 0, 0)", "least_direct_gap_eV": 6.01, "least_direct_gap_at": "Γ", "band_gap_with_spin_orbit_eV": 5.48}, "ground_state": {"method": "r²SCAN+rVV10", "program": "dft", "energy_above_hull_meV_per_atom": 28, "band_gap_eV": 4.14, "band_gap_with_spin_orbit_eV": 3.68, "magnetic_order": "antiferromagnetic"}, "notes_on_the_results": {"notes": ["The gap with spin–orbit coupling is HSE06's, less the 0.46 eV that the coupling takes from the gap in r²SCAN+rVV10 on this structure."]}, "run_times": {"this_property": ["HSE06 single point with band energies (12 atoms, 3×3×3 k-mesh, bands at 8 k-points, spin-polarised): 5.6 min on 16 vCPUs (Intel Xeon)."]}}